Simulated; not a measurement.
{"formula": "Cs7Cd3Br13", "space_group": "I4/mcm", "property": "band gap", "method": {"name": "HSE06, without phonons or spin–orbit coupling, but for the values that name the coupling", "program": "dft"}, "structure": {"cell": {"a": 17.774, "c": 11.175}, "sites": [["Cs", "4b", 0, 0.5, 0.25], ["Cs", "8h", 0.2129, 0.7129, 0], ["Cs", "16j", 0.202, 0, 0.25], ["Cd", "4c", 0, 0, 0], ["Cd", "8h", 0.3727, 0.8727, 0], ["Br", "4a", 0, 0, 0.25], ["Br", "16k", 0.0151, 0.6586, 0], ["Br", "16k", 0.1121, 0.8898, 0], ["Br", "16l", 0.1744, 0.6744, 0.2955]], "relaxed_in": "r²SCAN+rVV10", "starting_structure": "a calculated one from the Materials Project"}, "values": {"band_gap_eV": 4.24, "gap_type": "direct", "valence_top_at": "Γ", "conduction_bottom_at": "Γ", "least_direct_gap_eV": 4.24, "band_gap_with_spin_orbit_eV": 4.17}, "ground_state": {"method": "r²SCAN+rVV10", "program": "dft", "energy_above_hull_meV_per_atom": 9, "band_gap_eV": 3.63, "magnetic_order": "none"}, "notes_on_the_results": {"notes": ["The gap with spin–orbit coupling is HSE06's, less the 0.07 eV that the coupling takes from the gap in r²SCAN on this structure."], "on_the_method": {"known_error": "In our tests on ten ionic halides to which it gave 4 to 6 eV, HSE06 was 1.1 to 2.6 eV narrower than the measured band gap."}}, "run_times": {"this_property": ["HSE06 single point with band energies (46 atoms, 3 k-points, bands at 4 k-points): 87 s on 32 vCPUs (Intel Xeon).", "r²SCAN single point (46 atoms, 2×2×2 k-mesh): 46 s on 4 vCPUs (Intel Xeon).", "r²SCAN single point (46 atoms, 45 k-points): 13 s on 16 vCPUs (AMD EPYC).", "r²SCAN single point with band energies, 2 runs (46 atoms, 2×2×2 k-mesh): 14 s (bands at 3 k-points) and 26 s (bands at 28 k-points) on 16 vCPUs (AMD EPYC).", "r²SCAN+SOC single point with band energies (46 atoms, 2×2×2 k-mesh, with a search for the band edges over many further k-points): 2.0 min on 16 vCPUs (Intel Xeon).", "Together these used 96 vCPU-minutes.", "Of these, the runs added for a study of the band edges with spin–orbit coupling (methods run: r²SCAN, r²SCAN+SOC) used 50 vCPU-minutes.", "A calculation may also rest on runs that weren't added for it."]}}